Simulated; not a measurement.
{"material": "amorphous Al₀.₇Sr₀.₃O₁.₃₅ on 4H-SiC", "family": "amorphous insulators on GaN and silicon carbide", "design": {"channel": "4H-SiC", "host": "Al", "guest": "Sr", "share": 0.3, "nitrogen": 0}, "what": "one periodic stack of amorphous Al₀.₇Sr₀.₃O₁.₃₅ and 4H-SiC(0001), with two interfaces", "formula": "Al32Sr14C120H24O74Si120", "method": "Quenched from the melt with the learned potential PET-MAD, and partly relaxed in r²SCAN with the channel's inner planes held. The barriers use this stack's line-up, HSE06 edges for the channel, and dielectric-dependent PBE0 edges for the vibrating glass. The channel is two mirrored halves, whose backs are capped with hydrogen and face each other across a gap.", "check_against_measurements": {"summary": "Barriers for holes were compared with 18 photoemission values from three groups, mostly of simple oxides on GaN. A change of insulator within one group's values was 0.63 eV off, against 1.03 eV for predicting no change, but among the metal oxides alone it was hardly better than predicting no change. Barriers for electrons failed the same check (1.6 eV off, no better than no change), and oxynitrides, the interface's own dipole and the other properties are unchecked.", "properties": {"barrier for holes": {"bar": "missed, with an error in a change of 0.63 eV, where 0.5 was allowed and predicting no change gives 1.03", "least_change_taken_as_resolved": "0.65 eV"}}, "failed": {"barrier for electrons": "an error in a change of 1.63 eV, against a bar of 0.50 and 1.60 for predicting no change"}}, "known_limit": "Against 12 measured cases on GaN and SiC, ten of this method's conduction edges were within about 0.8 eV, as often high as low. MgO's was about 3 eV too low, and that of an oxide of Al and Ti 1.5 eV too high. So a change in the barrier for electrons between insulators was no better than predicting none.", "caveats": ["By our own rule, a cell is partly crystallised if its cations' strongest Bragg peak is over half a perfect crystal's. Glassy ones have 0.15 to 0.4 of it, and some lie between.", "The hybrid's gaps of these glasses can miss those of real films by about 2 eV either way. Silica's is 9.9 eV against a measured 8.9 (Afanas'ev and Stesmans, 2000), and MgO's barriers on GaN are 2.3 eV for holes and 0.1 for electrons, against a measured 1.2 and 2.8 (Supardan and colleagues, 2019)."], "against_photoemission": "This very pair wasn't compared. In the check's Al₂O₃ on 4H-SiC, the insulator's conduction edge over the channel's valence edge is 0.82 eV below one group's measured value, and the barrier for holes is 0.71 eV above one group's measured value. This design may miss by another amount.", "quench_ps": 13.8, "partly_crystallised": false, "strongest_bragg_peak_of_the_cations": 0.179, "barriers_ev": {"electrons": 1.295, "holes": 2.175}, "r2scan_gap_at_one_k_point_ev": 0.345, "largest_force_left_ev_angstrom": 0.339, "structure_from_learned_potential": {"lattice_angstrom": [[9.228, 5.328, 0.0], [-9.228, 5.328, 0.0], [0.0, 0.0, 46.753]], "sites_fractional": [["Si", 0.9962, 0.5029, 0.5858], ["Si", 0.1622, 0.8361, 0.5854], ["Si", 0.9956, 0.9982, 0.5864], ["Si", 0.1604, 0.3301, 0.5861], ["Si", 0.3261, 0.6632, 0.5853], ["Si", 0.3295, 0.1647, 0.5862], ["Si", 0.498, 0.4983, 0.5868], ["Si", 0.6612, 0.8329, 0.5877], ["Si", 0.4882, 0.9955, 0.5877], ["Si", 0.6642, 0.3321, 0.5896], ["Si", 0.8359, 0.669, 0.5864], ["Si", 0.8296, 0.1678, 0.5872], ["C", 0.1643, 0.6689, 0.5725], ["C", 0.3291, 0.9997, 0.572], ["C", 0.1631, 0.166, 0.5729], ["C", 0.3299, 0.4976, 0.5732], ["C", 0.4944, 0.8314, 0.5735], ["C", 0.498, 0.3327, 0.574], ["C", 0.6649, 0.667, 0.5739], ["C", 0.8282, 0.9996, 0.5739], ["C", 0.6604, 0.1633, 0.5747], ["C", 0.8285, 0.4984, 0.5732], ["C", 0.9975, 0.8341, 0.5716], ["C", 0.9961, 0.3337, 0.5729], ["Si", 0.1664, 0.6673, 0.5321], ["Si", 0.3328, 0.0001, 0.5321], ["Si", 0.1661, 0.1664, 0.5325], ["Si", 0.3328, 0.4993, 0.5324], ["Si", 0.4992, 0.8333, 0.5327], ["Si", 0.5002, 0.3335, 0.533], ["Si", 0.6665, 0.6668, 0.5329], ["Si", 0.832, 0.9997, 0.5329], ["Si", 0.6654, 0.1662, 0.5334], ["Si", 0.8319, 0.4993, 0.5328], ["Si", 0.9996, 0.8335, 0.532], ["Si", 0.999, 0.3331, 0.5325], ["C", 0.1667, 0.5, 0.5189], ["C", 0.3333, 0.8333, 0.5189], ["C", 0.1667, 1.0, 0.5189], ["C", 0.3333, 0.3333, 0.5189], ["C", 0.5, 0.6667, 0.5189], ["C", 0.5, 0.1667, 0.5189], ["C", 0.6667, 0.5, 0.5189], ["C", 0.8333, 0.8333, 0.5189], ["C", 0.6667, 1.0, 0.5189], ["C", 0.8333, 0.3333, 0.5189], ["C", 0.0, 0.6667, 0.5189], ["C", 0.0, 0.1667, 0.5189], ["Si", 0.1667, 0.5, 0.4784], ["Si", 0.3333, 0.8333, 0.4784], ["Si", 0.1667, 1.0, 0.4784], ["Si", 0.3333, 0.3333, 0.4784], ["Si", 0.5, 0.6667, 0.4784], ["Si", 0.5, 0.1667, 0.4784], ["Si", 0.6667, 0.5, 0.4784], ["Si", 0.8333, 0.8333, 0.4784], ["Si", 0.6667, 1.0, 0.4784], ["Si", 0.8333, 0.3333, 0.4784], ["Si", 0.0, 0.6667, 0.4784], ["Si", 0.0, 0.1667, 0.4784], ["C", 0.1667, 0.6667, 0.4649], ["C", 0.3333, 0.0, 0.4649], ["C", 0.1667, 0.1667, 0.4649], ["C", 0.3333, 0.5, 0.4649], ["C", 0.5, 0.8333, 0.4649], ["C", 0.5, 0.3333, 0.4649], ["C", 0.6667, 0.6667, 0.4649], ["C", 0.8333, 0.0, 0.4649], ["C", 0.6667, 0.1667, 0.4649], ["C", 0.8333, 0.5, 0.4649], ["C", 0.0, 0.8333, 0.4649], ["C", 0.0, 0.3333, 0.4649], ["Si", 0.1667, 0.6667, 0.4246], ["Si", 0.3333, 0.0, 0.4246], ["Si", 0.1667, 0.1667, 0.4246], ["Si", 0.3333, 0.5, 0.4246], ["Si", 0.5, 0.8333, 0.4246], ["Si", 0.5, 0.3333, 0.4246], ["Si", 0.6667, 0.6667, 0.4246], ["Si", 0.8333, 0.0, 0.4246], ["Si", 0.6667, 0.1667, 0.4246], ["Si", 0.8333, 0.5, 0.4246], ["Si", 0.0, 0.8333, 0.4246], ["Si", 0.0, 0.3333, 0.4246], ["C", 1.0, 0.5, 0.4112], ["C", 0.1667, 0.8333, 0.4112], ["C", 0.0, 0.0, 0.4112], ["C", 0.1667, 0.3333, 0.4112], ["C", 0.3333, 0.6667, 0.4112], ["C", 0.3333, 0.1667, 0.4112], ["C", 0.5, 0.5, 0.4112], ["C", 0.6667, 0.8333, 0.4112], ["C", 0.5, 1.0, 0.4112], ["C", 0.6667, 0.3333, 0.4112], ["C", 0.8333, 0.6667, 0.4112], ["C", 0.8333, 0.1667, 0.4112], ["Si", 1.0, 0.5, 0.3707], ["Si", 0.1667, 0.8333, 0.3707], ["Si", 0.0, 0.0, 0.3707], ["Si", 0.1667, 0.3333, 0.3707], ["Si", 0.3333, 0.6667, 0.3707], ["Si", 0.3333, 0.1667, 0.3707], ["Si", 0.5, 0.5, 0.3707], ["Si", 0.6667, 0.8333, 0.3707], ["Si", 0.5, 1.0, 0.3707], ["Si", 0.6667, 0.3333, 0.3707], ["Si", 0.8333, 0.6667, 0.3707], ["Si", 0.8333, 0.1667, 0.3707], ["C", 0.1667, 0.6667, 0.3572], ["C", 0.3333, 0.0, 0.3572], ["C", 0.1667, 0.1667, 0.3572], ["C", 0.3333, 0.5, 0.3572], ["C", 0.5, 0.8333, 0.3572], ["C", 0.5, 0.3333, 0.3572], ["C", 0.6667, 0.6667, 0.3572], ["C", 0.8333, 0.0, 0.3572], ["C", 0.6667, 0.1667, 0.3572], ["C", 0.8333, 0.5, 0.3572], ["C", 0.0, 0.8333, 0.3572], ["C", 0.0, 0.3333, 0.3572], ["H", 0.1667, 0.6667, 0.3344], ["H", 0.3333, 0.0, 0.3344], ["H", 0.1667, 0.1667, 0.3344], ["H", 0.3333, 0.5, 0.3344], ["H", 0.5, 0.8333, 0.3344], ["H", 0.5, 0.3333, 0.3344], ["H", 0.6667, 0.6667, 0.3344], ["H", 0.8333, 0.0, 0.3344], ["H", 0.6667, 0.1667, 0.3344], ["H", 0.8333, 0.5, 0.3344], ["H", 0.0, 0.8333, 0.3344], ["H", 0.0, 0.3333, 0.3344], ["Si", 0.0062, 0.507, 0.0006], ["Si", 0.1762, 0.841, 0.9985], ["Si", 0.0089, 0.0084, 0.0001], ["Si", 0.167, 0.3323, 0.0003], ["Si", 0.3408, 0.6745, 0.9989], ["Si", 0.3329, 0.1679, 0.0004], ["Si", 0.5016, 0.5051, 0.0071], ["Si", 0.6717, 0.8454, 0.9987], ["Si", 0.5057, 0.0065, 0.0019], ["Si", 0.676, 0.3442, 0.9993], ["Si", 0.8417, 0.6758, 0.0022], ["Si", 0.8362, 0.1717, 0.9992], ["C", 0.1728, 0.6732, 0.0129], ["C", 0.3387, 0.0059, 0.0139], ["C", 0.1723, 0.1717, 0.0147], ["C", 0.334, 0.5028, 0.0136], ["C", 0.5057, 0.8397, 0.0138], ["C", 0.5036, 0.3372, 0.0121], ["C", 0.6696, 0.6743, 0.0124], ["C", 0.8388, 0.0056, 0.0132], ["C", 0.6713, 0.1753, 0.0134], ["C", 0.8385, 0.5065, 0.0145], ["C", 0.0086, 0.8409, 0.0135], ["C", 0.0029, 0.3376, 0.013], ["Si", 0.1677, 0.6683, 0.0534], ["Si", 0.3335, 0.0003, 0.0541], ["Si", 0.1671, 0.1669, 0.0543], ["Si", 0.3326, 0.5003, 0.0545], ["Si", 0.501, 0.8347, 0.0539], ["Si", 0.5003, 0.333, 0.0543], ["Si", 0.6674, 0.6689, 0.0544], ["Si", 0.8341, 0.0012, 0.0535], ["Si", 0.6679, 0.1684, 0.0538], ["Si", 0.8347, 0.5007, 0.0543], ["Si", 0.0024, 0.8348, 0.0538], ["Si", 0.0, 0.3335, 0.0536], ["C", 0.1667, 0.5, 0.0672], ["C", 0.3333, 0.8333, 0.0672], ["C", 0.1667, 1.0, 0.0672], ["C", 0.3333, 0.3333, 0.0672], ["C", 0.5, 0.6667, 0.0672], ["C", 0.5, 0.1667, 0.0672], ["C", 0.6667, 0.5, 0.0672], ["C", 0.8333, 0.8333, 0.0672], ["C", 0.6667, 1.0, 0.0672], ["C", 0.8333, 0.3333, 0.0672], ["C", 0.0, 0.6667, 0.0672], ["C", 0.0, 0.1667, 0.0672], ["Si", 0.1667, 0.5, 0.1077], ["Si", 0.3333, 0.8333, 0.1077], ["Si", 0.1667, 1.0, 0.1077], ["Si", 0.3333, 0.3333, 0.1077], ["Si", 0.5, 0.6667, 0.1077], ["Si", 0.5, 0.1667, 0.1077], ["Si", 0.6667, 0.5, 0.1077], ["Si", 0.8333, 0.8333, 0.1077], ["Si", 0.6667, 1.0, 0.1077], ["Si", 0.8333, 0.3333, 0.1077], ["Si", 0.0, 0.6667, 0.1077], ["Si", 0.0, 0.1667, 0.1077], ["C", 0.1667, 0.6667, 0.1212], ["C", 0.3333, 0.0, 0.1212], ["C", 0.1667, 0.1667, 0.1212], ["C", 0.3333, 0.5, 0.1212], ["C", 0.5, 0.8333, 0.1212], ["C", 0.5, 0.3333, 0.1212], ["C", 0.6667, 0.6667, 0.1212], ["C", 0.8333, 0.0, 0.1212], ["C", 0.6667, 0.1667, 0.1212], ["C", 0.8333, 0.5, 0.1212], ["C", 0.0, 0.8333, 0.1212], ["C", 0.0, 0.3333, 0.1212], ["Si", 0.1667, 0.6667, 0.1616], ["Si", 0.3333, 0.0, 0.1616], ["Si", 0.1667, 0.1667, 0.1616], ["Si", 0.3333, 0.5, 0.1616], ["Si", 0.5, 0.8333, 0.1616], ["Si", 0.5, 0.3333, 0.1616], ["Si", 0.6667, 0.6667, 0.1616], ["Si", 0.8333, 0.0, 0.1616], ["Si", 0.6667, 0.1667, 0.1616], ["Si", 0.8333, 0.5, 0.1616], ["Si", 0.0, 0.8333, 0.1616], ["Si", 0.0, 0.3333, 0.1616], ["C", 1.0, 0.5, 0.1749], ["C", 0.1667, 0.8333, 0.1749], ["C", 0.0, 0.0, 0.1749], ["C", 0.1667, 0.3333, 0.1749], ["C", 0.3333, 0.6667, 0.1749], ["C", 0.3333, 0.1667, 0.1749], ["C", 0.5, 0.5, 0.1749], ["C", 0.6667, 0.8333, 0.1749], ["C", 0.5, 1.0, 0.1749], ["C", 0.6667, 0.3333, 0.1749], ["C", 0.8333, 0.6667, 0.1749], ["C", 0.8333, 0.1667, 0.1749], ["Si", 1.0, 0.5, 0.2154], ["Si", 0.1667, 0.8333, 0.2154], ["Si", 0.0, 0.0, 0.2154], ["Si", 0.1667, 0.3333, 0.2154], ["Si", 0.3333, 0.6667, 0.2154], ["Si", 0.3333, 0.1667, 0.2154], ["Si", 0.5, 0.5, 0.2154], ["Si", 0.6667, 0.8333, 0.2154], ["Si", 0.5, 1.0, 0.2154], ["Si", 0.6667, 0.3333, 0.2154], ["Si", 0.8333, 0.6667, 0.2154], ["Si", 0.8333, 0.1667, 0.2154], ["C", 0.1667, 0.6667, 0.2289], ["C", 0.3333, 0.0, 0.2289], ["C", 0.1667, 0.1667, 0.2289], ["C", 0.3333, 0.5, 0.2289], ["C", 0.5, 0.8333, 0.2289], ["C", 0.5, 0.3333, 0.2289], ["C", 0.6667, 0.6667, 0.2289], ["C", 0.8333, 0.0, 0.2289], ["C", 0.6667, 0.1667, 0.2289], ["C", 0.8333, 0.5, 0.2289], ["C", 0.0, 0.8333, 0.2289], ["C", 0.0, 0.3333, 0.2289], ["H", 0.1667, 0.6667, 0.2518], ["H", 0.3333, 0.0, 0.2518], ["H", 0.1667, 0.1667, 0.2518], ["H", 0.3333, 0.5, 0.2518], ["H", 0.5, 0.8333, 0.2518], ["H", 0.5, 0.3333, 0.2518], ["H", 0.6667, 0.6667, 0.2518], ["H", 0.8333, 0.0, 0.2518], ["H", 0.6667, 0.1667, 0.2518], ["H", 0.8333, 0.5, 0.2518], ["H", 0.0, 0.8333, 0.2518], ["H", 0.0, 0.3333, 0.2518], ["O", 0.8603, 0.6866, 0.6209], ["Sr", 0.6422, 0.0704, 0.6585], ["O", 0.66, 0.0187, 0.9104], ["O", 0.0359, 0.4127, 0.7732], ["O", 0.8147, 0.1609, 0.9649], ["O", 0.8813, 0.2575, 0.7128], ["Al", 0.994, 0.2461, 0.644], ["O", 0.0065, 0.8479, 0.8844], ["O", 0.6361, 0.7198, 0.8437], ["O", 0.0324, 0.0257, 0.966], ["Al", 0.0881, 0.0434, 0.8792], ["O", 0.2357, 0.4578, 0.8839], ["Al", 0.1847, 0.5396, 0.7516], ["O", 0.2324, 0.264, 0.8063], ["O", 0.8039, 0.3676, 0.8135], ["Al", 0.7588, 0.2937, 0.732], ["Al", 0.4862, 0.6617, 0.6363], ["O", 0.456, 0.9813, 0.6226], ["Al", 0.5678, 0.0925, 0.891], ["Al", 0.3377, 0.4052, 0.783], ["Al", 0.7556, 0.4842, 0.7939], ["O", 0.1242, 0.8055, 0.7195], ["O", 0.1161, 0.6453, 0.8946], ["O", 0.3197, 0.6461, 0.6219], ["O", 0.5048, 0.4462, 0.8736], ["O", 0.0099, 0.521, 0.62], ["O", 0.4138, 0.8006, 0.7142], ["O", 0.1283, 0.5492, 0.7171], ["O", 0.8734, 0.7907, 0.6708], ["Al", 0.0501, 0.135, 0.8135], ["Sr", 0.569, 0.3635, 0.9166], ["O", 0.8449, 0.6772, 0.9676], ["O", 0.3263, 0.1523, 0.621], ["O", 0.2618, 0.1811, 0.8706], ["Sr", 0.1897, 0.9333, 0.7682], ["O", 0.3181, 0.6882, 0.8459], ["Al", 0.1763, 0.188, 0.9426], ["Al", 0.4755, 0.6964, 0.8255], ["Al", 0.3197, 0.3544, 0.8852], ["O", 0.4412, 0.1087, 0.7829], ["O", 0.3273, 0.156, 0.9647], ["O", 0.7586, 0.1742, 0.7622], ["Al", 0.6674, 0.0159, 0.9472], ["O", 0.7147, 0.3963, 0.7605], ["Sr", 0.5133, 0.9268, 0.7612], ["O", 0.6943, 0.9114, 0.6921], ["O", 0.2655, 0.0975, 0.7219], ["O", 0.3525, 0.6701, 0.9655], ["Al", 0.8227, 0.4001, 0.8518], ["Al", 0.9981, 0.8497, 0.6403], ["O", 0.9038, 0.6539, 0.7879], ["Al", 0.1726, 0.5622, 0.8686], ["Sr", 0.8438, 0.6729, 0.7294], ["Al", 0.4447, 0.4626, 0.7291], ["O", 0.4829, 0.0062, 0.8597], ["O", 0.4581, 0.3726, 0.7613], ["Al", 0.3752, 0.8747, 0.8352], ["Al", 0.9638, 0.6657, 0.8883], ["O", 0.6343, 0.8206, 0.6229], ["O", 0.437, 0.1069, 0.6712], ["Al", 0.9763, 0.4273, 0.6967], ["Sr", 0.2949, 0.2891, 0.6568], ["O", 0.6924, 0.3755, 0.9645], ["Al", 0.3127, 0.002, 0.6418], ["Sr", 0.7087, 0.5176, 0.6569], ["Sr", 0.9893, 0.1523, 0.7426], ["Sr", 0.4113, 0.1968, 0.8306], ["Al", 0.537, 0.748, 0.7007], ["O", 0.4577, 0.363, 0.7001], ["O", 0.0578, 0.0914, 0.9136], ["O", 0.6972, 0.269, 0.8762], ["Sr", 0.1017, 0.611, 0.8069], ["O", 0.2209, 0.8755, 0.8231], ["O", 0.6778, 0.8665, 0.9637], ["O", 0.0075, 0.4623, 0.8516], ["O", 0.4627, 0.627, 0.6721], ["Sr", 0.1909, 0.5126, 0.9325], ["O", 0.9114, 0.1781, 0.8123], ["Al", 0.6366, 0.5545, 0.849], ["O", 0.1498, 0.3229, 0.6216], ["O", 0.1632, 0.318, 0.966], ["Sr", 0.9554, 0.82, 0.8267], ["O", 0.4024, 0.5632, 0.8012], ["O", 0.0157, 0.9982, 0.7888], ["O", 0.5096, 0.0107, 0.966], ["O", 0.5759, 0.6455, 0.7265], ["O", 0.8387, 0.176, 0.6227], ["O", 0.9656, 0.9492, 0.7165], ["O", 0.2562, 0.7106, 0.7673], ["O", 0.4934, 0.5076, 0.6228], ["Sr", 0.8703, 0.8562, 0.93], ["O", 0.9967, 0.5123, 0.9655], ["Al", 0.8693, 0.9456, 0.6839], ["Al", 0.1532, 0.5849, 0.6436], ["O", 0.1588, 0.8495, 0.6209], ["O", 0.0554, 0.4143, 0.6645], ["O", 0.2057, 0.8646, 0.9639], ["O", 0.8211, 0.5723, 0.8593], ["O", 0.2002, 0.7191, 0.6683], ["Al", 0.2304, 0.7341, 0.7046], ["Al", 0.8723, 0.2814, 0.7896], ["Al", 0.8556, 0.533, 0.9515], ["O", 0.6667, 0.3342, 0.624], ["O", 0.2789, 0.4389, 0.7477], ["O", 0.5195, 0.8734, 0.8144], ["O", 0.5622, 0.1894, 0.727], ["O", 0.8414, 0.5785, 0.917], ["O", 0.6153, 0.4585, 0.8173], ["Al", 0.3589, 0.0166, 0.9482], ["O", 0.9917, 0.0447, 0.8483], ["O", 0.156, 0.9735, 0.6652], ["Sr", 0.7386, 0.0098, 0.8467], ["O", 0.3262, 0.3305, 0.9228], ["Al", 0.43, 0.1832, 0.7031], ["Al", 0.1246, 0.9533, 0.7023], ["Al", 0.527, 0.2534, 0.7602], ["O", 0.9759, 0.1246, 0.6707], ["O", 0.8282, 0.4576, 0.7048], ["O", 0.9923, 0.9896, 0.6209], ["O", 0.4467, 0.096, 0.9166]]}, "structure_after_r2scan": {"lattice_angstrom": [[9.228, 5.328, 0.0], [-9.228, 5.328, 0.0], [0.0, 0.0, 46.753]], "sites_fractional": [["Si", 0.9965, 0.4973, 0.5848], ["Si", 0.1635, 0.8347, 0.5849], ["Si", 0.9978, 0.0008, 0.5852], ["Si", 0.1627, 0.3308, 0.5857], ["Si", 0.3257, 0.6609, 0.5854], ["Si", 0.3299, 0.1627, 0.5857], ["Si", 0.4993, 0.4994, 0.5842], ["Si", 0.6598, 0.8303, 0.5872], ["Si", 0.49, 0.9947, 0.5872], ["Si", 0.6627, 0.3344, 0.5893], ["Si", 0.8364, 0.6715, 0.5859], ["Si", 0.8292, 0.1643, 0.5866], ["C", 0.1635, 0.6666, 0.5726], ["C", 0.3301, 0.9985, 0.5716], ["C", 0.1648, 0.1667, 0.5726], ["C", 0.3292, 0.497, 0.5721], ["C", 0.4942, 0.8301, 0.5733], ["C", 0.4971, 0.3312, 0.573], ["C", 0.6669, 0.6681, 0.5727], ["C", 0.828, 0.9967, 0.5733], ["C", 0.6615, 0.1647, 0.5748], ["C", 0.8302, 0.4996, 0.5734], ["C", 0.9994, 0.8361, 0.5715], ["C", 0.9964, 0.3302, 0.5722], ["Si", 0.1665, 0.667, 0.5322], ["Si", 0.333, 0.9998, 0.532], ["Si", 0.1665, 0.1668, 0.5323], ["Si", 0.3321, 0.499, 0.532], ["Si", 0.4989, 0.8328, 0.5327], ["Si", 0.4999, 0.3327, 0.5326], ["Si", 0.6672, 0.6674, 0.5324], ["Si", 0.8318, 0.9988, 0.5326], ["Si", 0.6655, 0.1664, 0.5335], ["Si", 0.8321, 0.4995, 0.5329], ["Si", 1.0, 0.834, 0.5319], ["Si", 0.9991, 0.3323, 0.5322], ["C", 0.1667, 0.5, 0.5189], ["C", 0.3333, 0.8333, 0.5189], ["C", 0.1667, 1.0, 0.5189], ["C", 0.3333, 0.3333, 0.5189], ["C", 0.5, 0.6667, 0.5189], ["C", 0.5, 0.1667, 0.5189], ["C", 0.6667, 0.5, 0.5189], ["C", 0.8333, 0.8333, 0.5189], ["C", 0.6667, 1.0, 0.5189], ["C", 0.8333, 0.3333, 0.5189], ["C", 0.0, 0.6667, 0.5189], ["C", 0.0, 0.1667, 0.5189], ["Si", 0.1667, 0.5, 0.4784], ["Si", 0.3333, 0.8333, 0.4784], ["Si", 0.1667, 1.0, 0.4784], ["Si", 0.3333, 0.3333, 0.4784], ["Si", 0.5, 0.6667, 0.4784], ["Si", 0.5, 0.1667, 0.4784], ["Si", 0.6667, 0.5, 0.4784], ["Si", 0.8333, 0.8333, 0.4784], ["Si", 0.6667, 1.0, 0.4784], ["Si", 0.8333, 0.3333, 0.4784], ["Si", 0.0, 0.6667, 0.4784], ["Si", 0.0, 0.1667, 0.4784], ["C", 0.1667, 0.6667, 0.4649], ["C", 0.3333, 0.0, 0.4649], ["C", 0.1667, 0.1667, 0.4649], ["C", 0.3333, 0.5, 0.4649], ["C", 0.5, 0.8333, 0.4649], ["C", 0.5, 0.3333, 0.4649], ["C", 0.6667, 0.6667, 0.4649], ["C", 0.8333, 0.0, 0.4649], ["C", 0.6667, 0.1667, 0.4649], ["C", 0.8333, 0.5, 0.4649], ["C", 0.0, 0.8333, 0.4649], ["C", 0.0, 0.3333, 0.4649], ["Si", 0.1667, 0.6667, 0.4246], ["Si", 0.3333, 0.0, 0.4246], ["Si", 0.1667, 0.1667, 0.4246], ["Si", 0.3333, 0.5, 0.4246], ["Si", 0.5, 0.8333, 0.4246], ["Si", 0.5, 0.3333, 0.4246], ["Si", 0.6667, 0.6667, 0.4246], ["Si", 0.8333, 0.0, 0.4246], ["Si", 0.6667, 0.1667, 0.4246], ["Si", 0.8333, 0.5, 0.4246], ["Si", 0.0, 0.8333, 0.4246], ["Si", 0.0, 0.3333, 0.4246], ["C", 1.0, 0.5, 0.4112], ["C", 0.1667, 0.8333, 0.4112], ["C", 0.0, 0.0, 0.4112], ["C", 0.1667, 0.3333, 0.4112], ["C", 0.3333, 0.6667, 0.4112], ["C", 0.3333, 0.1667, 0.4112], ["C", 0.5, 0.5, 0.4112], ["C", 0.6667, 0.8333, 0.4112], ["C", 0.5, 1.0, 0.4112], ["C", 0.6667, 0.3333, 0.4112], ["C", 0.8333, 0.6667, 0.4112], ["C", 0.8333, 0.1667, 0.4112], ["Si", 1.0, 0.5, 0.3707], ["Si", 0.1667, 0.8333, 0.3707], ["Si", 0.0, 0.0, 0.3707], ["Si", 0.1667, 0.3333, 0.3707], ["Si", 0.3333, 0.6667, 0.3707], ["Si", 0.3333, 0.1667, 0.3707], ["Si", 0.5, 0.5, 0.3707], ["Si", 0.6667, 0.8333, 0.3707], ["Si", 0.5, 1.0, 0.3707], ["Si", 0.6667, 0.3333, 0.3707], ["Si", 0.8333, 0.6667, 0.3707], ["Si", 0.8333, 0.1667, 0.3707], ["C", 0.1667, 0.6667, 0.3572], ["C", 0.3333, 0.0, 0.3572], ["C", 0.1667, 0.1667, 0.3572], ["C", 0.3333, 0.5, 0.3572], ["C", 0.5, 0.8333, 0.3572], ["C", 0.5, 0.3333, 0.3572], ["C", 0.6667, 0.6667, 0.3572], ["C", 0.8333, 0.0, 0.3572], ["C", 0.6667, 0.1667, 0.3572], ["C", 0.8333, 0.5, 0.3572], ["C", 0.0, 0.8333, 0.3572], ["C", 0.0, 0.3333, 0.3572], ["H", 0.1667, 0.6667, 0.3344], ["H", 0.3333, 0.0, 0.3344], ["H", 0.1667, 0.1667, 0.3344], ["H", 0.3333, 0.5, 0.3344], ["H", 0.5, 0.8333, 0.3344], ["H", 0.5, 0.3333, 0.3344], ["H", 0.6667, 0.6667, 0.3344], ["H", 0.8333, 0.0, 0.3344], ["H", 0.6667, 0.1667, 0.3344], ["H", 0.8333, 0.5, 0.3344], ["H", 0.0, 0.8333, 0.3344], ["H", 0.0, 0.3333, 0.3344], ["Si", 0.0035, 0.5014, 0.0002], ["Si", 0.1715, 0.8338, 0.9986], ["Si", 0.0054, 0.0025, 0.0001], ["Si", 0.1646, 0.3264, 0.9996], ["Si", 0.3378, 0.669, 0.9984], ["Si", 0.3306, 0.1616, 0.0003], ["Si", 0.4994, 0.5004, 0.0069], ["Si", 0.6689, 0.839, 0.999], ["Si", 0.503, 0.0007, 0.0019], ["Si", 0.6719, 0.3372, 0.9997], ["Si", 0.8387, 0.6695, 0.0018], ["Si", 0.8327, 0.1656, 0.9986], ["C", 0.1699, 0.6675, 0.0128], ["C", 0.3359, 0.9999, 0.014], ["C", 0.17, 0.1667, 0.0145], ["C", 0.3316, 0.498, 0.0132], ["C", 0.5028, 0.8343, 0.0137], ["C", 0.5005, 0.3322, 0.0123], ["C", 0.668, 0.6694, 0.0127], ["C", 0.8365, 0.0011, 0.0132], ["C", 0.6686, 0.1697, 0.0134], ["C", 0.836, 0.5012, 0.0143], ["C", 0.0047, 0.8352, 0.0134], ["C", 0.0005, 0.3325, 0.0125], ["Si", 0.1673, 0.6674, 0.0533], ["Si", 0.333, 0.9993, 0.054], ["Si", 0.1668, 0.1662, 0.0541], ["Si", 0.3321, 0.4995, 0.0543], ["Si", 0.5004, 0.8337, 0.0538], ["Si", 0.4996, 0.3322, 0.0544], ["Si", 0.6671, 0.6681, 0.0544], ["Si", 0.8338, 0.0006, 0.0534], ["Si", 0.6677, 0.1675, 0.0537], ["Si", 0.8345, 0.4999, 0.0541], ["Si", 0.0017, 0.8337, 0.0537], ["Si", 0.9995, 0.3325, 0.0533], ["C", 0.1667, 0.5, 0.0672], ["C", 0.3333, 0.8333, 0.0672], ["C", 0.1667, 1.0, 0.0672], ["C", 0.3333, 0.3333, 0.0672], ["C", 0.5, 0.6667, 0.0672], ["C", 0.5, 0.1667, 0.0672], ["C", 0.6667, 0.5, 0.0672], ["C", 0.8333, 0.8333, 0.0672], ["C", 0.6667, 1.0, 0.0672], ["C", 0.8333, 0.3333, 0.0672], ["C", 0.0, 0.6667, 0.0672], ["C", 0.0, 0.1667, 0.0672], ["Si", 0.1667, 0.5, 0.1077], ["Si", 0.3333, 0.8333, 0.1077], ["Si", 0.1667, 1.0, 0.1077], ["Si", 0.3333, 0.3333, 0.1077], ["Si", 0.5, 0.6667, 0.1077], ["Si", 0.5, 0.1667, 0.1077], ["Si", 0.6667, 0.5, 0.1077], ["Si", 0.8333, 0.8333, 0.1077], ["Si", 0.6667, 1.0, 0.1077], ["Si", 0.8333, 0.3333, 0.1077], ["Si", 0.0, 0.6667, 0.1077], ["Si", 0.0, 0.1667, 0.1077], ["C", 0.1667, 0.6667, 0.1212], ["C", 0.3333, 0.0, 0.1212], ["C", 0.1667, 0.1667, 0.1212], ["C", 0.3333, 0.5, 0.1212], ["C", 0.5, 0.8333, 0.1212], ["C", 0.5, 0.3333, 0.1212], ["C", 0.6667, 0.6667, 0.1212], ["C", 0.8333, 0.0, 0.1212], ["C", 0.6667, 0.1667, 0.1212], ["C", 0.8333, 0.5, 0.1212], ["C", 0.0, 0.8333, 0.1212], ["C", 0.0, 0.3333, 0.1212], ["Si", 0.1667, 0.6667, 0.1616], ["Si", 0.3333, 0.0, 0.1616], ["Si", 0.1667, 0.1667, 0.1616], ["Si", 0.3333, 0.5, 0.1616], ["Si", 0.5, 0.8333, 0.1616], ["Si", 0.5, 0.3333, 0.1616], ["Si", 0.6667, 0.6667, 0.1616], ["Si", 0.8333, 0.0, 0.1616], ["Si", 0.6667, 0.1667, 0.1616], ["Si", 0.8333, 0.5, 0.1616], ["Si", 0.0, 0.8333, 0.1616], ["Si", 0.0, 0.3333, 0.1616], ["C", 1.0, 0.5, 0.1749], ["C", 0.1667, 0.8333, 0.1749], ["C", 0.0, 0.0, 0.1749], ["C", 0.1667, 0.3333, 0.1749], ["C", 0.3333, 0.6667, 0.1749], ["C", 0.3333, 0.1667, 0.1749], ["C", 0.5, 0.5, 0.1749], ["C", 0.6667, 0.8333, 0.1749], ["C", 0.5, 1.0, 0.1749], ["C", 0.6667, 0.3333, 0.1749], ["C", 0.8333, 0.6667, 0.1749], ["C", 0.8333, 0.1667, 0.1749], ["Si", 1.0, 0.5, 0.2154], ["Si", 0.1667, 0.8333, 0.2154], ["Si", 0.0, 0.0, 0.2154], ["Si", 0.1667, 0.3333, 0.2154], ["Si", 0.3333, 0.6667, 0.2154], ["Si", 0.3333, 0.1667, 0.2154], ["Si", 0.5, 0.5, 0.2154], ["Si", 0.6667, 0.8333, 0.2154], ["Si", 0.5, 1.0, 0.2154], ["Si", 0.6667, 0.3333, 0.2154], ["Si", 0.8333, 0.6667, 0.2154], ["Si", 0.8333, 0.1667, 0.2154], ["C", 0.1667, 0.6667, 0.2289], ["C", 0.3333, 0.0, 0.2289], ["C", 0.1667, 0.1667, 0.2289], ["C", 0.3333, 0.5, 0.2289], ["C", 0.5, 0.8333, 0.2289], ["C", 0.5, 0.3333, 0.2289], ["C", 0.6667, 0.6667, 0.2289], ["C", 0.8333, 0.0, 0.2289], ["C", 0.6667, 0.1667, 0.2289], ["C", 0.8333, 0.5, 0.2289], ["C", 0.0, 0.8333, 0.2289], ["C", 0.0, 0.3333, 0.2289], ["H", 0.1667, 0.6667, 0.2518], ["H", 0.3333, 0.0, 0.2518], ["H", 0.1667, 0.1667, 0.2518], ["H", 0.3333, 0.5, 0.2518], ["H", 0.5, 0.8333, 0.2518], ["H", 0.5, 0.3333, 0.2518], ["H", 0.6667, 0.6667, 0.2518], ["H", 0.8333, 0.0, 0.2518], ["H", 0.6667, 0.1667, 0.2518], ["H", 0.8333, 0.5, 0.2518], ["H", 0.0, 0.8333, 0.2518], ["H", 0.0, 0.3333, 0.2518], ["O", 0.8654, 0.6997, 0.6202], ["Sr", 0.6495, 0.0275, 0.6593], ["O", 0.6453, 0.9899, 0.9108], ["O", 0.0015, 0.3606, 0.7737], ["O", 0.8076, 0.1496, 0.9643], ["O", 0.8549, 0.1845, 0.7149], ["Al", 0.9882, 0.1716, 0.6413], ["O", 0.9893, 0.8127, 0.8854], ["O", 0.6186, 0.6763, 0.8428], ["O", 0.0262, 0.0148, 0.9659], ["Al", 0.0725, 0.0074, 0.88], ["O", 0.2133, 0.4143, 0.8847], ["Al", 0.1559, 0.4798, 0.7531], ["O", 0.2104, 0.2189, 0.8099], ["O", 0.7772, 0.3175, 0.8142], ["Al", 0.7349, 0.2326, 0.7324], ["Al", 0.4838, 0.652, 0.6356], ["O", 0.4592, 0.9771, 0.6218], ["Al", 0.5455, 0.0532, 0.891], ["Al", 0.3166, 0.3539, 0.7861], ["Al", 0.7298, 0.4337, 0.7943], ["O", 0.0758, 0.727, 0.716], ["O", 0.0929, 0.6034, 0.893], ["O", 0.3165, 0.6328, 0.6213], ["O", 0.4873, 0.4101, 0.8741], ["O", 0.008, 0.4957, 0.6192], ["O", 0.3748, 0.7408, 0.712], ["O", 0.1086, 0.478, 0.7175], ["O", 0.8988, 0.7711, 0.6727], ["Al", 0.0292, 0.0885, 0.8157], ["Sr", 0.5572, 0.331, 0.9167], ["O", 0.8391, 0.6651, 0.9671], ["O", 0.3255, 0.147, 0.6204], ["O", 0.2449, 0.1433, 0.8703], ["Sr", 0.1591, 0.8722, 0.7673], ["O", 0.2939, 0.6376, 0.8459], ["Al", 0.1656, 0.1684, 0.9429], ["Al", 0.4538, 0.6495, 0.826], ["Al", 0.3025, 0.3157, 0.8856], ["O", 0.4137, 0.0508, 0.7833], ["O", 0.3237, 0.143, 0.9649], ["O", 0.7264, 0.1184, 0.7637], ["Al", 0.6596, 0.0007, 0.9476], ["O", 0.6901, 0.3451, 0.7608], ["Sr", 0.4816, 0.8697, 0.7608], ["O", 0.6598, 0.8388, 0.6935], ["O", 0.2385, 0.0094, 0.7226], ["O", 0.3472, 0.6626, 0.9649], ["Al", 0.8011, 0.3568, 0.8523], ["Al", 0.0071, 0.8586, 0.64], ["O", 0.8781, 0.6039, 0.7877], ["Al", 0.1469, 0.5126, 0.8685], ["Sr", 0.8141, 0.5991, 0.7308], ["Al", 0.406, 0.3972, 0.7325], ["O", 0.4617, 0.9584, 0.8602], ["O", 0.4305, 0.3135, 0.7643], ["Al", 0.3511, 0.8246, 0.836], ["Al", 0.9444, 0.6305, 0.8887], ["O", 0.6304, 0.8155, 0.6225], ["O", 0.443, 0.0886, 0.6703], ["Al", 0.9583, 0.3497, 0.6976], ["Sr", 0.4285, 0.3353, 0.6542], ["O", 0.6837, 0.3613, 0.9648], ["Al", 0.318, 0.9991, 0.641], ["Sr", 0.8555, 0.5191, 0.6536], ["Sr", 0.967, 0.0944, 0.7481], ["Sr", 0.3908, 0.1447, 0.8309], ["Al", 0.4968, 0.6824, 0.7012], ["O", 0.4109, 0.2928, 0.7048], ["O", 0.0495, 0.0665, 0.9136], ["O", 0.6694, 0.228, 0.8755], ["Sr", 0.0755, 0.5621, 0.8073], ["O", 0.1969, 0.8246, 0.8237], ["O", 0.673, 0.8542, 0.9639], ["O", 0.9834, 0.4091, 0.8513], ["O", 0.4387, 0.5807, 0.6695], ["Sr", 0.1844, 0.4996, 0.9324], ["O", 0.8851, 0.1222, 0.8115], ["Al", 0.6178, 0.5111, 0.849], ["O", 0.1521, 0.3271, 0.6219], ["O", 0.1588, 0.3071, 0.9653], ["Sr", 0.9338, 0.7744, 0.8271], ["O", 0.3863, 0.5197, 0.801], ["O", 0.0013, 0.9544, 0.7905], ["O", 0.5047, 0.0016, 0.9659], ["O", 0.5298, 0.579, 0.727], ["O", 0.8381, 0.1569, 0.6214], ["O", 0.9409, 0.8984, 0.7195], ["O", 0.226, 0.654, 0.767], ["O", 0.5005, 0.5144, 0.6188], ["Sr", 0.86, 0.8389, 0.9308], ["O", 0.9915, 0.5032, 0.965], ["Al", 0.8394, 0.8882, 0.6878], ["Al", 0.1403, 0.496, 0.6419], ["O", 0.16, 0.8508, 0.6201], ["O", 0.0216, 0.3335, 0.664], ["O", 0.1958, 0.8506, 0.9639], ["O", 0.8045, 0.5321, 0.8591], ["O", 0.139, 0.6164, 0.6676], ["Al", 0.1888, 0.6597, 0.703], ["Al", 0.8419, 0.2281, 0.7906], ["Al", 0.845, 0.5167, 0.952], ["O", 0.6607, 0.3465, 0.6238], ["O", 0.2441, 0.3731, 0.7515], ["O", 0.4947, 0.825, 0.8148], ["O", 0.5375, 0.1345, 0.7277], ["O", 0.8221, 0.5463, 0.917], ["O", 0.592, 0.4103, 0.8179], ["Al", 0.3495, 0.9999, 0.9489], ["O", 0.9686, 0.9994, 0.8497], ["O", 0.16, 0.9562, 0.6656], ["Sr", 0.7136, 0.9617, 0.8468], ["O", 0.3174, 0.3007, 0.9228], ["Al", 0.3979, 0.1197, 0.7041], ["Al", 0.0867, 0.8864, 0.7006], ["Al", 0.5033, 0.1969, 0.7611], ["O", 0.9102, 0.0468, 0.6688], ["O", 0.8138, 0.3909, 0.705], ["O", 0.0038, 0.0092, 0.6208], ["O", 0.4257, 0.0622, 0.9158]]}, "definitions": "The barrier for holes is the channel's valence edge less the insulator's, and that for electrons is the insulator's conduction edge less the channel's. By our own rule, the glass's valence edge passes over one filled level for every 20 anions, which in oxides usually puts it 0.2 to 0.7 eV under the highest, and with nitrogen can put it further. Its conduction edge passes over up to as many empty levels that are spread over fewer than ten atoms.", "run_times": ["r²SCAN and HSE06 on the channel's crystal (8 atoms): 8 s on 16 vCPUs (Intel Xeon).", "melt, quench and vibrations of the glass with PET-MAD, 6 runs (115 atoms): 1,090 to 1,220 s each on 4 vCPUs (Intel Xeon).", "r²SCAN relaxation of the glass in the DFT code, 6 runs (115 atoms): 148 to 572 s each on 16 vCPUs (Intel Xeon).", "levels of the glass in the DFT code, once with HSE06 and twice with dielectric-dependent PBE0, 6 runs (115 atoms): 304 to 1,011 s each on 16 vCPUs (Intel Xeon).", "melt and quench of the insulator on the channel with PET-MAD, 10 runs (288 atoms): 1,109 to 3,029 s each on 16 vCPUs (AMD EPYC, Intel Xeon).", "r²SCAN relaxation of the stack in the DFT code, 10 runs (384 atoms): 246 to 637 s each on 16 vCPUs (Intel Xeon)."]}